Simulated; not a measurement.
{"formula": "Sc8CSe4S3", "space_group": "R-3m", "property": "Bader charges", "method": {"name": "r²SCAN, with Bader's analysis of the density", "program": "our DFT code", "known_error": "In our tests on over 100 crystals, our DFT code's and VASP's mean charges of an element differed by 0.01 e in the median, and by about 0.3 e at most, in perchlorates, where our DFT code's match a calculation with all the electrons."}, "notes": ["Sites are numbered by element in the order of the structure's list, and are given only where an element's atoms differ by 0.05 e or more.", "A Bader charge is not an oxidation state: in a salt it's usually smaller, and in an alloy it also counts how the atoms share the space.", "Our own script averages the atoms' charges, and gives any maximum of the density on a bond between two like atoms of a non-metal or metalloid to those atoms.", "Electrons between the atoms, as in an electride, count as an atom's unless the density has a maximum there."], "structure": {"cell": {"a": 7.413, "c": 18.566}, "sites": [["Sc", "6c", 0, 0, 0.2585], ["Sc", "18h", 0.1516, 0.8484, 0.0702], ["C", "3a", 0, 0, 0], ["Se", "3b", 0, 0, 0.5], ["Se", "9d", 0.5, 0, 0.5], ["S", "9e", 0.5, 0, 0]], "relaxed_in": "r²SCAN", "starting_structure": "a calculated one from the Alexandria database"}, "values": {"mean_charges_e": {"Sc": 1.64, "C": -2.41, "Se": -1.43, "S": -1.65}, "charges_of_unlike_sites_e": {"Se1": -1.36, "Se2": -1.45}, "mean_basin_volumes_Å3": {"Sc": 10.9, "C": 19.8, "Se": 28.5, "S": 24.6}}, "ground_state": {"method": "r²SCAN", "program": "our DFT code", "energy_above_hull_meV_per_atom": 15, "magnetic_order": "none"}, "run_times": {"this_property": ["Our DFT code, r²SCAN single point with Bader charges (16 atoms, 9×9×9 k-mesh): 20 s on 16 vCPUs (AMD EPYC)."]}}